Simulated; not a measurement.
{"formula": "ScIr2", "space_group": "Fd-3m", "property": "relaxed structure and ground state", "method": {"name": "HSEsol", "program": "dft", "in_general": "The crystal is relaxed with density functional theory in a plane-wave PAW code, using HSEsol, a hybrid of PBEsol with a quarter of exact exchange at short range, with spin. DFT starts from a learned potential's guess (PET-MAD or PET-OMat) where that lies near the starting structure, and from the starting structure too where the guess goes far. A few collinear magnetic orders are tried wherever a moment survives, and the relaxation keeps the starting symmetry unless such an order lowers it. All this is at 0 K, for perfectly ordered crystals, without zero-point energy, spin–orbit coupling, a Hubbard U or long-range dispersion forces. Here r²SCAN relaxes each crystal first and searches its magnetic orders. HSEsol then relaxes it again on a coarser k-mesh, and its energy is corrected to the usual mesh by the change that r²SCAN shows between the two. In HSE06, where we tested it, that leaves an error of about 2 meV per atom in an insulator, and up to 20 in a metal. Where both functionals give a crystal no moments and a gap of over 0.15 eV, and r²SCAN shows that the coarser mesh displaces its structure, that is corrected in the same way.", "caveats": ["HSEsol keeps HSE06's screening length, which HSE06's authors chose partly by its agreement with 13 solids' measured band gaps."]}, "notes": ["HSEsol began from r²SCAN's result, and ran on a coarser k-mesh. Its energy is corrected to the usual mesh by the change that r²SCAN shows between the two, which in a metal leaves it uncertain by 5 to 20 meV per atom."], "structure": {"origin_choice": 2, "cell": {"a": 7.291}, "sites": [["Sc", "8a", 0.125, 0.125, 0.125], ["Ir", "16d", 0.5, 0.5, 0.5]], "relaxed_in": "HSEsol", "starting_structure": "a measured one from the Crystallography Open Database", "before_relaxation": {"space_group": "Fd-3m", "origin_choice": 2, "cell": {"a": 7.348}, "sites": [["Sc", "8a", 0.125, 0.125, 0.125], ["Ir", "16d", 0.5, 0.5, 0.5]]}}, "values": {"volume_Å3_per_atom": 16.15, "density_g_per_cm3": 14.72, "formation_energy_eV_per_atom": -0.809, "band_gap_eV": 0.0, "magnetic_order": "none"}, "measured": ["Measured at an unlisted temperature: a = 7.348 Å (Compton and Matthias, Acta Crystallographica 12, 651, 1959; COD 2310175). The relaxed volume is 2.3% smaller."], "notes_on_the_results": {"notes": ["Relaxed ScIr₂: space group Fd-3m, 6 atoms in the primitive cell, 16.15 Å³ per atom, 14.72 g/cm³", "Neighbours: Sc has 12 Ir at 3.02 Å and 4 Sc at 3.16 Å. Ir has 6 Ir at 2.58 Å and 6 Sc at 3.02 Å [icosahedron].", "Formation energy: −0.809 eV per atom, from hcp Sc (space group P6_3/mmc, ferromagnetic in the lowest state that our search found in HSEsol, unlike the real metal) and fcc Ir (space group Fm-3m).", "Magnetism: no moments. No lower state with moments came from a search in r²SCAN, or from a start with high spins in HSEsol.", "r²SCAN had relaxed the crystal to 16.60 Å³ per atom.", "Band gap (HSEsol): none, so it is a metal."]}, "run_times": {"this_calculation": ["r²SCAN single point, 7 runs (6 atoms): from 3 s (7×7×7 k-mesh, light settings) to 6 s (1,024 k-points) on 4 vCPUs, summing to 32 s.", "r²SCAN relaxation (6 atoms, 7×7×7 k-mesh, 4 steps): 5 s on 4 vCPUs (AMD EPYC).", "HSEsol single point, 3 runs (6 atoms, 5×5×5 k-mesh): from 9 s to 35 s (spin-polarised) on 16 vCPUs, summing to 60 s.", "HSEsol relaxation (6 atoms, 5×5×5 k-mesh, 5 steps): 51 s on 16 vCPUs (Intel Xeon).", "Together these used 32 vCPU-minutes."]}}